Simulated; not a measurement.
{"series": "Ions by the loss of NHMe from Ti(NHMe)X3, in the gas", "what_changes": "the ligand X", "about": "These values are gathered from the members' own records, and the series may have further members that aren't given here. A pair of members is compared in the methods that have both. The methods disagree on it if two put it in opposite orders, each by more than any stated margin, and it's otherwise too close to tell if one is within that margin. Signs are counted likewise. A percentage is null where the mean size is within the margin. Agreement between methods doesn't show that they're right.", "quantities": [{"quantity": "the threshold at 0 K of dissociative attachment, with the electron on what is lost, in eV", "methods_and_checks": ["A threshold is the least energy that an electron has to bring for the parts at rest, with no barrier or resonance calculated, and a negative one means that the step gives out energy. Single points in PySCF, in a triple-zeta basis with diffuse functions (quadruple zeta for CCSD(T)), on ωB97X-D3(BJ) structures, with a shared spin–orbit shift and, unless the value is vertical, zero-point energy. A member may never have been made. Each ion has the lowest form that any start reached. Other isomers weren't searched for, and may lie lower. Thresholds of attachment aren't checked against measurements."], "members": [{"member": "e⁻ + TiCl3(NHMe) → TiCl3 + NHMe⁻ (X = Cl)", "note": "ωB97M-V is 0.40 eV from CCSD(T) for this value, so the main value is unsure.", "ωB97M-V": 2.67, "PBE0-D3(BJ)": 2.87, "r²SCAN-D4": 3.09, "B2GP-PLYP-D3(BJ)": 3.1, "CCSD(T)": 3.06}, {"member": "e⁻ + Ti(NHMe)(NMe2)3 → Ti(NMe2)3 + NHMe⁻ (X = NMe2, dimethylamido)", "ωB97M-V": 3.07, "PBE0-D3(BJ)": 3.18, "r²SCAN-D4": 3.28, "B2GP-PLYP-D3(BJ)": 3.43}, {"member": "e⁻ + Ti(NHMe)(OMe)3 → Ti(OMe)3 + NHMe⁻ (X = OMe, methoxo)", "ωB97M-V": 2.64, "PBE0-D3(BJ)": 2.79, "r²SCAN-D4": 2.96, "B2GP-PLYP-D3(BJ)": 2.93}], "agreement": {"margin": 0.05, "all methods": {"on_each_member's_sign": {"agree": 3, "disagree": 0}, "on_each_pair's_order": {"agree": 2, "disagree": 0, "too_close_to_tell": 1}}, "PBE0-D3(BJ) against ωB97M-V": {"on_each_member's_sign": {"agree": 3, "disagree": 0}, "on_each_pair's_order": {"agree": 2, "disagree": 0, "too_close_to_tell": 1}, "mean_difference": 0.153, "mean_absolute_difference_as_percent_of_the_mean_size": 5.5, "mean_absolute_difference_in_changes_between_members_as_percent_of_their_mean_size": 20.9}, "r²SCAN-D4 against ωB97M-V": {"on_each_member's_sign": {"agree": 3, "disagree": 0}, "on_each_pair's_order": {"agree": 2, "disagree": 0, "too_close_to_tell": 1}, "mean_difference": 0.317, "mean_absolute_difference_as_percent_of_the_mean_size": 11.3, "mean_absolute_difference_in_changes_between_members_as_percent_of_their_mean_size": 48.8}, "B2GP-PLYP-D3(BJ) against ωB97M-V": {"on_each_member's_sign": {"agree": 3, "disagree": 0}, "on_each_pair's_order": {"agree": 2, "disagree": 0, "too_close_to_tell": 1}, "mean_difference": 0.36, "mean_absolute_difference_as_percent_of_the_mean_size": 12.9, "mean_absolute_difference_in_changes_between_members_as_percent_of_their_mean_size": 32.6}}}, {"quantity": "the threshold at 0 K of dissociative ionisation, in eV", "methods_and_checks": ["A threshold is the least energy that an electron has to bring for the parts at rest, with no barrier or resonance calculated, and a negative one means that the step gives out energy. Single points in PySCF, in a triple-zeta basis with diffuse functions (quadruple zeta for CCSD(T)), on ωB97X-D3(BJ) structures, with a shared spin–orbit shift and, unless the value is vertical, zero-point energy. A member may never have been made. Each ion has the lowest form that any start reached. Other isomers weren't searched for, and may lie lower. The check that follows covers only the members that are marked as within it. On 16 measured thresholds of dissociative ionisation (of halomethanes, three hydrides and three carbonyls), ωB97M-V is off by a mean of 0.25 eV (2.1%), which passes the limit of 3% that was set beforehand, as do its trends."], "members": [{"member": "e⁻ + TiCl3(NHMe) → TiCl3⁺ + NHMe + 2 e⁻ (X = Cl)", "ωB97M-V": 12.23, "PBE0-D3(BJ)": 12.11, "r²SCAN-D4": 12.01, "B2GP-PLYP-D3(BJ)": 12.22, "CCSD(T)": 12.35}, {"member": "e⁻ + Ti(NHMe)(NMe2)3 → Ti(NMe2)3⁺ + NHMe + 2 e⁻ (X = NMe2, dimethylamido)", "ωB97M-V": 9.21, "PBE0-D3(BJ)": 9.05, "r²SCAN-D4": 8.94, "B2GP-PLYP-D3(BJ)": 9.09}, {"member": "e⁻ + Ti(NHMe)(OMe)3 → Ti(OMe)3⁺ + NHMe + 2 e⁻ (X = OMe, methoxo)", "ωB97M-V": 9.8, "PBE0-D3(BJ)": 9.69, "r²SCAN-D4": 9.62, "B2GP-PLYP-D3(BJ)": 9.71}], "agreement": {"margin": 0.05, "all methods": {"on_each_member's_sign": {"agree": 3, "disagree": 0}, "on_each_pair's_order": {"agree": 3, "disagree": 0}}, "PBE0-D3(BJ) against ωB97M-V": {"on_each_member's_sign": {"agree": 3, "disagree": 0}, "on_each_pair's_order": {"agree": 3, "disagree": 0}, "mean_difference": -0.13, "mean_absolute_difference_as_percent_of_the_mean_size": 1.2, "mean_absolute_difference_in_changes_between_members_as_percent_of_their_mean_size": 1.7}, "r²SCAN-D4 against ωB97M-V": {"on_each_member's_sign": {"agree": 3, "disagree": 0}, "on_each_pair's_order": {"agree": 3, "disagree": 0}, "mean_difference": -0.223, "mean_absolute_difference_as_percent_of_the_mean_size": 2.1, "mean_absolute_difference_in_changes_between_members_as_percent_of_their_mean_size": 3.0}, "B2GP-PLYP-D3(BJ) against ωB97M-V": {"on_each_member's_sign": {"agree": 3, "disagree": 0}, "on_each_pair's_order": {"agree": 3, "disagree": 0}, "mean_difference": -0.0733, "mean_absolute_difference_as_percent_of_the_mean_size": 0.7, "mean_absolute_difference_in_changes_between_members_as_percent_of_their_mean_size": 3.6}}}, {"quantity": "the threshold at 0 K of dissociative attachment, with the electron on what remains, in eV", "methods_and_checks": ["A threshold is the least energy that an electron has to bring for the parts at rest, with no barrier or resonance calculated, and a negative one means that the step gives out energy. Single points in PySCF, in a triple-zeta basis with diffuse functions (quadruple zeta for CCSD(T)), on ωB97X-D3(BJ) structures, with a shared spin–orbit shift and, unless the value is vertical, zero-point energy. A member may never have been made. Each ion has the lowest form that any start reached. Other isomers weren't searched for, and may lie lower. Thresholds of attachment aren't checked against measurements."], "members": [{"member": "e⁻ + TiCl3(NHMe) → TiCl3⁻ + NHMe (X = Cl)", "note": "ωB97M-V is 0.67 eV from CCSD(T) for this value, so the main value is unsure. CCSD(T) is unsure, since its triples move it by 0.95 eV for this value.", "ωB97M-V": 0.87, "PBE0-D3(BJ)": 1.1, "r²SCAN-D4": 1.5, "B2GP-PLYP-D3(BJ)": 1.46, "CCSD(T)": 1.54}, {"member": "e⁻ + Ti(NHMe)(NMe2)3 → Ti(NMe2)3⁻ + NHMe (X = NMe2, dimethylamido)", "note": "The singlet of Ti(NMe2)3⁻ lies too close to its triplet to be sure of its spin.", "ωB97M-V": 3.42, "PBE0-D3(BJ)": 3.37, "r²SCAN-D4": 3.53, "B2GP-PLYP-D3(BJ)": 3.83}, {"member": "e⁻ + Ti(NHMe)(OMe)3 → Ti(OMe)3⁻ + NHMe (X = OMe, methoxo)", "ωB97M-V": 2.97, "PBE0-D3(BJ)": 3.15, "r²SCAN-D4": 3.26, "B2GP-PLYP-D3(BJ)": 3.32}], "agreement": {"margin": 0.05, "all methods": {"on_each_member's_sign": {"agree": 3, "disagree": 0}, "on_each_pair's_order": {"agree": 3, "disagree": 0}}, "PBE0-D3(BJ) against ωB97M-V": {"on_each_member's_sign": {"agree": 3, "disagree": 0}, "on_each_pair's_order": {"agree": 3, "disagree": 0}, "mean_difference": 0.12, "mean_absolute_difference_as_percent_of_the_mean_size": 6.3, "mean_absolute_difference_in_changes_between_members_as_percent_of_their_mean_size": 11.0}, "r²SCAN-D4 against ωB97M-V": {"on_each_member's_sign": {"agree": 3, "disagree": 0}, "on_each_pair's_order": {"agree": 3, "disagree": 0}, "mean_difference": 0.343, "mean_absolute_difference_as_percent_of_the_mean_size": 14.2, "mean_absolute_difference_in_changes_between_members_as_percent_of_their_mean_size": 20.4}, "B2GP-PLYP-D3(BJ) against ωB97M-V": {"on_each_member's_sign": {"agree": 3, "disagree": 0}, "on_each_pair's_order": {"agree": 3, "disagree": 0}, "mean_difference": 0.45, "mean_absolute_difference_as_percent_of_the_mean_size": 18.6, "mean_absolute_difference_in_changes_between_members_as_percent_of_their_mean_size": 9.4}}}]}